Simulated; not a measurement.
{"formula": "Cu6GaSn", "space_group": "Pmm2", "property": "Bader charges", "method": {"name": "r²SCAN, with Bader's analysis of the density", "program": "our DFT code", "known_error": "In our tests on over 100 crystals, our DFT code's and VASP's mean charges of an element differed by 0.01 e in the median, and by about 0.3 e at most, in perchlorates, where our DFT code's match a calculation with all the electrons."}, "notes": ["A Bader charge is not an oxidation state: in a salt it's usually smaller, and in an alloy it also counts how the atoms share the space.", "Our own script averages the atoms' charges, and gives any maximum of the density on a bond between two like atoms of a non-metal or metalloid to those atoms.", "Electrons between the atoms, as in an electride, count as an atom's unless the density has a maximum there.", "The values leave out spin–orbit coupling.", "The remaining notes are on the crystal's structure and ground state.", "r²SCAN puts grey tin, the reference for Sn, about 0.1 eV per atom too far below white tin, the metal (against the real difference in Mehl et al., arXiv:2010.07168). So a metal's formation energy can be about 0.1 eV too high for each Sn atom, as our fit to measured intermetallics also finds, with a wide scatter. That changes its energy above the hull only where elemental Sn is a competing phase."], "values": {"mean_charges_e": {"Cu": -0.08, "Ga": 0.21, "Sn": 0.26}, "mean_basin_volumes_Å3": {"Cu": 12.3, "Ga": 13.4, "Sn": 17.3}}, "structure": {"cell": {"a": 4.242, "b": 5.394, "c": 4.577}, "sites": [["Cu", "1a", 0, 0, 0], ["Cu", "1d", 0.5, 0.5, 0.3617], ["Cu", "2g", 0, 0.2641, 0.5349], ["Cu", "2h", 0.5, 0.2641, 0.8619], ["Ga", "1b", 0, 0.5, 1.0286], ["Sn", "1c", 0.5, 0, 0.3663]], "relaxed_in": "r²SCAN", "starting_structure": "a guess, made by putting other elements into a known structure and scaling its cell"}, "ground_state": {"method": "r²SCAN", "program": "our DFT code", "energy_above_hull_meV_per_atom": 32, "magnetic_order": "none"}, "run_times": {"this_property": ["Our DFT code, r²SCAN single point with Bader charges (8 atoms, 864 k-points): 2.3 min on 4 vCPUs (Intel Xeon)."]}}